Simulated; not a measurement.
{"formula": "BaTi2O5", "space_group": "C2", "property": "vacancy", "of": {"defect": "Ti vacancy", "site": ["Ti", "4c", 0.1665, 0.5054, 0.1955], "charge": 0}, "method": {"name": "r²SCAN supercell, relaxed in a fixed cell", "program": "dft", "known_error": "In 25 pure metals the vacancy's energy was 0.3 eV from the measured one on average and up to 1.1 eV off, and five vacancies other than O's in compounds with a gap were 0.2 to 1.1 eV too low; no alloy or metallic compound was checked, and of magnetic compounds only two oxides, whose O vacancies were 0.3 and 0.9 eV too high."}, "notes": ["Those differ slightly, which adds to the error of any difference between the runs, and can by itself fail a check.", "It is in a supercell of 72 atoms that repeats every 10.3 Å.", "In the compound the chemical potential of Ti is at most its element's, and wherever it is lower, the vacancy costs less by as much.", "Only the neutral defect was calculated, though in a crystal with a gap a charged one may cost less.", "An element's sites are numbered in the order in which the structure lists them.", "The remaining notes are on the crystal's structure and ground state.", "The gap in r²SCAN is typically 20 to 30% too narrow, by our tests."], "caution": "Some of these results are doubtful; see the notes after them.", "structure": {"cell": {"a": 16.902, "b": 3.926, "c": 9.475, "beta": 102.98}, "sites": [["Ba", "2a", 0, 0, 0], ["Ba", "4c", 0.1317, 0.9979, 0.4836], ["Ti", "4c", 0.0387, 0.4714, 0.7095], ["Ti", "4c", 0.1665, 0.5054, 0.1955], ["Ti", "4c", 0.2064, 0.5098, 0.8729], ["O", "2b", 0, 0.51, 0.5], ["O", "4c", 0.035, 0.0162, 0.7093], ["O", "4c", 0.0577, 0.5111, 0.2111], ["O", "4c", 0.1084, 0.5051, 0.9263], ["O", "4c", 0.1525, 0.5059, 0.6858], ["O", "4c", 0.1753, 0.0065, 0.1627], ["O", "4c", 0.2109, 0.5032, 0.3776], ["O", "4c", 0.2352, 0.0073, 0.8991]], "relaxed_in": "r²SCAN", "starting_structure": "a measured one from the Crystallography Open Database"}, "values": {"formation_energy_with_its_atom_put_in_its_element_eV": 12.41, "the_same_with_no_atom_moved_eV": 16.41, "element_as": "ω-Ti (space group P6/mmm, lower in r²SCAN than its usual form)", "change_of_net_moment_muB": 2.0}, "ground_state": {"method": "r²SCAN", "program": "dft", "energy_above_hull_meV_per_atom": 5, "magnetic_order": "none"}, "notes_on_the_results": {"notes": ["Of the sites that DFT relaxed, the cheapest is Ti2.", "Relaxing moves the nearest atoms: 5 O by between 0.78 Å inwards and 0.17 Å outwards. The distances that shorten by 0.4 Å or more, to under 3.6 Å, are 1 O–O from 2.71 to 1.22 Å, 1 O–Ti from 4.12 to 3.57 Å, 1 O–O from 4.24 to 3.46 Å and 1 O–O from 4.48 to 3.51 Å.", "The crystal's gap in r²SCAN is 2.57 eV, and the vacancy leaves 2.0 empty states in it, about 0.7 eV above the valence band.", "Many real oxides, nitrides and halides trap a hole on one or two anions beside a cation's vacancy, and a functional without exact exchange tends to spread it. So such a vacancy's empty levels may lie much deeper in the gap, and nothing here shows that it is a shallow acceptor.", "A learned potential (PET-OMat) gave DFT its first guesses. It also pushed the atoms around this vacancy to look for other minima, and the lowest that it reached in that way led DFT to the same energy as another starting structure. Six further starting structures for DFT, on one of the sites, had a new bond or two between the vacancy's anions. Those gave no clearly lower form. Each guess in which two O had paired was also relaxed with spin on them from its first step. That gave the lowest form. Such a search can miss a still lower form. Also relaxed: Ti2 from its first guess, 0.05 eV higher (its largest move is O's 1.55 Å, its shortest new contact is O–O at 1.46 Å and its highest filled level lies about 0.4 eV above the valence band); Ti2 from a starting structure with spin from the first step on a guess's pair of O, 0.16 eV higher (its largest move is O's 1.37 Å and its shortest new contact is O–O at 1.24 Å); Ti2 from a starting structure with bonded anions, 1.13 eV higher (its largest move is O's 2.05 Å, its shortest new contact is O–O at 1.41 Å and its highest filled level lies about 0.3 eV above the valence band); Ti2 from a starting structure with bonded anions, 1.24 eV higher; Ti2 from a starting structure with bonded anions, 1.28 eV higher; Ti1, 1.53 eV higher; Ti2 from a starting structure with bonded anions, 2.23 eV higher; Ti2 from the undistorted crystal, 2.38 eV higher. Part of that comparison is only on the relaxation's coarser k-points. A further site was relaxed only with that potential, which puts Ti3 higher, though it can misrank them."]}, "run_times": {"this_property": ["The learned potential PET-OMat, relaxations of a supercell with a vacancy (71 atoms, 3 defect positions): 1.9 min on 16 vCPUs (AMD EPYC).", "r²SCAN relaxation in a fixed cell, 17 runs (71 atoms, 8 k-points): from 43 s (10 steps) to 15 min (spin-polarised, 10 steps) on 16 vCPUs, summing to 49 min.", "r²SCAN relaxation in a fixed cell (72 atoms, 8 k-points, 6 steps): 3.1 min on 4 vCPUs (Intel Xeon).", "r²SCAN single point, 26 runs: from 15 s (24 atoms, 81 k-points) to 3.6 min (71 atoms, 3×3×3 k-mesh, spin-polarised) on 16 vCPUs, summing to 21 min.", "r²SCAN single point, 4 runs: from 15 s (24 atoms, 24 k-points) to 5.7 min (71 atoms, 8 k-points, spin-polarised) on 4 vCPUs, summing to 11 min.", "r²SCAN single point, 2 runs (71 atoms, 8 k-points, spin-polarised): 83 s to 1.7 min each on 16 vCPUs (AMD EPYC).", "r²SCAN single point (71 atoms, 8 k-points, spin-polarised): 19 min on 4 vCPUs (Intel Xeon).", "Together these used 22 vCPU-hours.", "Its runs, timed or not, include those on the perfect crystal, but not any shared ones behind its element's energy."]}}